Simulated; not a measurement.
{"formula": "CsTlSnCl4", "space_group": "I4mm", "property": "relaxed structure and formation energy", "method": {"name": "r²SCAN+rVV10", "program": "our DFT code"}, "notes": ["A learned potential took the relaxation's first steps, and DFT finished it. No distortion of lower symmetry was looked for, except any that an order of spins or orbitals brings, so the crystal may be unstable against one.", "The values with spin–orbit coupling rest on a further run, with no atom moved. All the others leave it out. In our tests on six compounds, our DFT code and VASP differed by 0.01 eV per atom on average in the coupling's effect on the formation energy.", "The hull is built from a list of measured and predicted phases of these elements, in the same method. Most of those were relaxed by a learned potential and then loosely by DFT, which in a few left the potential's cell as it was.", "Without spin–orbit coupling, which lowers free atoms of Tl, Pb, Bi and Po, the cohesive energy is too high.", "A label such as Cl1 counts that element's sites, in the structure's order.", "The formation energy is relative to bcc Cs, hcp Tl, grey Sn and Cl₂ molecules.", "Our list of phases has no other structure of this formula, so none was compared.", "Without spin–orbit coupling, the gap in r²SCAN+rVV10 of a halide of Tl or Pb is typically about 10% too narrow.", "With spin–orbit coupling a gap in r²SCAN+rVV10 is usually too narrow, so it needn't be nearer the real one than the gap without."], "structure": {"cell": {"a": 5.461, "c": 16.544}, "sites": [["Cs", "2a", 0, 0, 0], ["Tl", "2a", 0, 0, 0.2797], ["Sn", "2a", 0, 0, 0.6415], ["Cl", "2a", 0, 0, 0.455], ["Cl", "2a", 0, 0, 0.7991], ["Cl", "4b", 0, 0.5, 0.148]], "relaxed_in": "r²SCAN+rVV10", "before_relaxation": {"source": "a calculated one from the Alexandria database", "space_group": "I4mm", "cell": {"a": 5.594, "c": 16.841}, "sites": [["Cs", "2a", 0, 0, 0], ["Tl", "2a", 0, 0, 0.2848], ["Sn", "2a", 0, 0, 0.6428], ["Cl", "2a", 0, 0, 0.4584], ["Cl", "2a", 0, 0, 0.7999], ["Cl", "4b", 0, 0.5, 0.1457]]}}, "values": {"formation_energy_eV_per_atom": -1.501, "energy_above_hull_meV_per_atom": 78, "cohesive_energy_eV_per_atom": 3.19, "band_gap_eV": 1.84, "gap_is_direct": true, "least_direct_gap_eV": 1.84, "density_g_per_cm3": 4.02, "volume_Å3_per_atom": 35.24, "magnetic_order": "none", "formation_energy_with_spin_orbit_eV_per_atom": -1.47, "band_gap_with_spin_orbit_eV": 1.64, "least_direct_gap_with_spin_orbit_eV": 1.64, "dimensions_of_bonding": 3, "is_polar": true, "nearest_neighbours_Å": {"Sn–Cl": 2.61, "Tl–Cl": 2.9, "Cs–Cl": 3.32}, "neighbours": {"Cs": "9 Cl (1 at 3.32, 4 at 3.67 and 4 at 3.93 Å)", "Tl": "1 Cl at 2.90 Å [4 more Cl at 3.49 Å]", "Sn": "6 Cl (1 at 2.61, 4 at 2.73 and 1 at 3.09 Å)", "Cl1": "1 Tl at 2.90 Å, 1 Sn at 3.09 Å (Tl–Cl–Sn 180°) and 4 Cs at 3.93 Å", "Cl2": "1 Sn at 2.61 Å and 1 Cs at 3.32 Å", "Cl3": "2 Sn at 2.73 Å (176° apart) and 2 Cs at 3.67 Å"}, "lowest_mixture_of_other_formulas": [{"formula": "CsSnCl3", "space_group": "P2_1/c", "share_of_atoms": 0.714, "formation_energy_eV_per_atom": -1.724, "structure_is_from": "the Materials Project"}, {"formula": "TlCl", "space_group": "Pm-3m", "share_of_atoms": 0.286, "formation_energy_eV_per_atom": -1.214, "structure_is_from": "the Materials Project"}], "energy_above_that_mixture_meV_per_atom": 78}, "notes_on_the_results": {"notes": ["Through its 6 Cl, Sn shares corners with 4 Sn (Sn–Cl–Sn 176°). That count leaves out Cs and Tl.", "No moments survive from a start with parallel spins.", "The band gap is direct, at the zone-boundary point k = (0.5, 0.5, 0). The valence bands are as high at the zone-boundary point k = (0.5, 0.5, 0.5), to within 0.01 eV. Here k is in the reciprocal axes of the conventional cell."], "on_the_method": {"known_error": "On compounds with a large volume per atom in our tests, it missed measured formation enthalpies by 0.06 eV per atom and volumes by 1.7% on average. Its competing phases and elements may have used any of our builds. Put on one zero, their energies agreed within 0.13 meV per atom in nine of ten, but about one magnetic run in fifty ended in another state."}}, "run_times": {"relaxation_and_ground_state": ["The learned potential PET-MAD, first guess at the structure, which DFT may not use (7 atoms): 15 s on 4 vCPUs (AMD EPYC).", "Our DFT code, r²SCAN+rVV10 single point, 2 runs (7 atoms, 32 k-points): 9 s and 16 s (spin-polarised) on 4 vCPUs (Intel Xeon).", "Our DFT code, r²SCAN+rVV10 relaxation (7 atoms, 32 k-points, 7 steps): 20 s on 4 vCPUs (Intel Xeon).", "Our DFT code, r²SCAN+rVV10 relaxation (7 atoms, 147 k-points, 7 steps): 12 s on 16 vCPUs (Intel Xeon).", "Our DFT code, r²SCAN+rVV10 single point with band energies, 6 runs (7 atoms, 36 k-points): from 10 s (bands at 7 k-points) to 19 s (bands at 50 k-points) on 4 vCPUs (Intel Xeon), summing to 78 s.", "Our DFT code, r²SCAN+rVV10+SOC single point with band energies (7 atoms, 32 k-points, bands at 9 k-points): 28 s on 4 vCPUs (Intel Xeon).", "Our DFT code, r²SCAN+rVV10+SOC single point with band energies (7 atoms, 32 k-points, with a search for the band edges over many further k-points): 14 s on 16 vCPUs (Intel Xeon).", "Together these used 18 vCPU-minutes."]}}